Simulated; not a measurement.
{"material": "Fm-3m ThP(100) on Fm-3m Ag(100)", "family": "joints between two conductors", "design": {"substrate": "Ag", "film": "ThP", "fit": 1}, "method": "One abrupt interface between two stoichiometric slabs in vacuum, at 0 K, with the film strained to the substrate. Indices are on the axes of each space group's standard setting. Each crystal was relaxed beforehand in r²SCAN+rVV10 in VASP. The learned potential PET-MAD ranked its faces and endings, and with D3 chose the arrangement, and but for magnetic metals and some other magnets set the film's thinning and inner displacements and each slab's far face, which DFT holds as they are. r²SCAN+rVV10 in our DFT code (PAW, 480 eV, dipole correction) relaxed up to 6 Å on each side of the interface, and the same atoms of each slab alone, for up to three pairs of endings. The values are those of the pair with the highest work of separation less the cost of its two cuts, which is the potential's less what the bare slabs gain in DFT.", "check_against_measurements": {"summary": "The works were compared with published values for 30 pairs. The 6 pairs of solid elements, whose values rest on estimated surface energies, were 0.27 J/m² off (root mean square), but the 24 of a metal on a carbide, nitride or boride, mostly measured as liquid drops and then raised by 28% (the median by which the solid metals' calculated surface energies exceed their liquids' measured surface tensions), were 1.3 J/m² too high on average, and their differences hardly beat predicting none (1.15 against 1.26 J/m²). The work functions of 41 faces, nearly all of elements, were 0.31 eV off, and 0.11 eV too low on average. Works between other compounds, and the distance, are unchecked. About a fifth of the library was added after this comparison: most of its magnets, ordered alloys and semimetals, every crystal of over 24 atoms, and those with Pr, Nd or a noble gas.", "properties": {"work of separation": {"bar": "missed, with an error in a change of 1.18 J/m², against a bar of 0.45 and 1.44 for predicting no change", "least_change_taken_as_resolved": "1.45 J/m²"}, "contact potential": {"bar": "missed, with an error in a change of 0.41 eV, against a bar of 0.30 and 0.82 for predicting no change", "least_change_taken_as_resolved": "0.45 eV"}}}, "warnings": ["Nothing tests how far the two crystals would react in time, or whether this interface could be grown. Other faces, endings or oxygen contents can give very different values."], "substrate": {"formula": "Ag", "space_group": "Fm-3m", "lattice_lengths_A": [4.083, 4.083, 4.083], "face": "(100)", "cells_in_the_ending": 1, "outer_planes_before_relaxing": "Ag, Ag at 2.0 Å", "bare_work_function_eV": 4.34}, "film": {"formula": "ThP", "space_group": "Fm-3m", "lattice_lengths_A": [5.854, 5.854, 5.854], "face": "(100)", "cells_in_the_ending": 1, "outer_planes_before_relaxing": "ThP, ThP at 2.9 Å", "on_the_relaxed_bare_face": "each element's outermost atom lies at a depth of 0.0 Å for P and 0.2 Å for Th", "note": "The lattice lengths are the unstrained crystal's, and the bare levels the strained film's.", "bare_work_function_eV": 2.95}, "fit": "1 cell of ThP(100) on 2 of Ag(100), with [01-1] along [001], in 16.7 Å² and 20 atoms; the film is strained by −1.4% and −1.4% in the plane and +0.5% along its normal", "values": {"work_of_separation_J_per_m2": 1.44, "shortest_distance_across_A": 3.21, "contact_potential_eV": -1.38}, "standard_errors": {}, "definitions": {"work_of_separation_J_per_m2": "The energy to part the interface into two relaxed slabs, with the film still strained.", "shortest_distance_across_A": "The shortest distance between an atom of the substrate and one of the film.", "contact_potential_eV": "The film's work function less the substrate's, on the bare faces that join."}, "search": ["the learned potential PET-MAD, with D3's dispersion, relaxed 32 placings, and has a work of separation of 1.81 J/m² for this one", "ThP ends, before relaxing and in one cell of its face, in ThP, ThP at 2.9 Å"], "other_endings": [], "bonding": "shortest distance across 3.21 Å (P–Ag, the film's atom first); contacts within 1.17 times their covalent radii and 0.7 Å of both atoms' shortest: Th–Ag 24.0 per nm² at 3.34–3.39 Å", "structure": {"cell_A": [[2.887, 2.887, 0.0], [-2.887, 2.887, 0.0], [0.0, 0.0, 34.56]], "symbols": "Ag Ag Ag Ag Ag Ag Ag Ag Ag Ag Ag Ag Th P Th P Th P Th P", "substrate_atoms": 12, "positions_from_the_learned_potential_A": [[1.44, 1.45, 6.57], [2.89, 2.89, 8.57], [1.44, 1.45, 10.62], [-2.89, 2.89, 12.65], [1.45, 1.45, 14.71], [-2.88, 2.89, 16.71], [1.44, 4.33, 6.57], [-0.0, 2.89, 8.57], [-1.44, 1.45, 10.62], [0.0, 2.89, 12.65], [-1.44, 1.44, 14.67], [-0.0, 2.89, 16.71], [-1.44, 1.5, 27.79], [1.45, 1.5, 27.99], [1.45, 1.5, 24.98], [-1.44, 1.5, 25.0], [-1.44, 1.5, 22.05], [1.45, 1.5, 22.1], [1.45, 1.49, 19.27], [-1.44, 1.49, 19.04]], "relaxed_positions_A": [[1.44, 1.45, 6.57], [2.89, 2.89, 8.57], [1.44, 1.45, 10.62], [-2.89, 2.89, 12.64], [1.44, 1.45, 14.7], [-2.88, 2.89, 16.7], [1.44, 4.33, 6.57], [-0.0, 2.89, 8.57], [-1.44, 1.45, 10.62], [0.0, 2.89, 12.64], [-1.44, 1.44, 14.64], [-0.0, 2.89, 16.7], [-1.44, 1.49, 27.94], [1.45, 1.49, 28.14], [1.45, 1.5, 25.13], [-1.44, 1.5, 25.15], [-1.44, 1.5, 22.24], [1.45, 1.5, 22.22], [1.45, 1.49, 19.38], [-1.44, 1.5, 19.21]], "largest_force_eV_per_A": 0.029}, "run_times": ["structure search with the learned potential PET-MAD and D3 (20 atoms): 68 s on 16 vCPUs (AMD EPYC).", "r²SCAN+rVV10 relaxation of a slab in our DFT code, 3 runs (8 to 20 atoms): 14 to 53 s each on 16 vCPUs (AMD EPYC, Intel Xeon).", "r²SCAN+rVV10 single point of a slab in our DFT code, 3 runs (8 to 20 atoms): 7 to 35 s each on 16 vCPUs (AMD EPYC, Intel Xeon)."]}